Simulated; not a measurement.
{"series": "Ions by the loss of OH from HfCpₙ(OH), in the gas", "what_changes": "the number of Cp ligands, n", "about": "These values are gathered from the members' own records, and the series may have further members that aren't given here. A pair of members is compared in the methods that have both. The methods disagree on it if two put it in opposite orders, each by more than any stated margin, and it's otherwise too close to tell if one is within that margin. Signs are counted likewise. A percentage is null where the mean size is within the margin. Agreement between methods doesn't show that they're right.", "quantities": [{"quantity": "the threshold at 0 K of dissociative attachment, with the electron on what is lost, in eV", "methods_and_checks": ["A threshold is the least energy that an electron has to bring for the parts at rest, with no barrier or resonance calculated, and a negative one means that the step gives out energy. Single points in PySCF, in a triple-zeta basis with diffuse functions (quadruple zeta for CCSD(T)), on ωB97X-D3(BJ) structures, with a shared spin–orbit shift and, unless the value is vertical, zero-point energy. A member may never have been made. Each ion has the lowest form that any start reached. Other isomers weren't searched for, and may lie lower. Thresholds of attachment aren't checked against measurements."], "members": [{"member": "e⁻ + Hf(OH) → Hf + OH⁻", "note": "One determinant may give only part of the spin–orbit lowering of the free Hf, so thresholds that produce it may be too high.", "ωB97M-V": 3.93, "PBE0-D3(BJ)": 3.98, "r²SCAN-D4": 4.01, "B2GP-PLYP-D3(BJ)": 3.94, "CCSD(T)": 3.96}, {"member": "e⁻ + HfCp(OH) → HfCp + OH⁻", "note": "In ωB97M-V, HfCp(OH) is a mixture of spins (⟨S²⟩ is 0.31, against 0.00 for a pure singlet), and no energy is corrected for that. In the reference determinant of CCSD(T), HfCp is a mixture of spins (⟨S²⟩ is 0.97, against 0.75 for a pure doublet), which makes CCSD(T) and B2GP-PLYP-D3(BJ) less sure.", "ωB97M-V": 4.05, "PBE0-D3(BJ)": 4.03, "r²SCAN-D4": 4.1, "B2GP-PLYP-D3(BJ)": 4.05, "CCSD(T)": 3.86}, {"member": "e⁻ + HfCp2(OH) → HfCp2 + OH⁻", "note": "The singlet of HfCp2 lies too close to its triplet to be sure of its spin.", "ωB97M-V": 3.86, "PBE0-D3(BJ)": 3.76, "r²SCAN-D4": 3.81, "B2GP-PLYP-D3(BJ)": 3.82}], "agreement": {"margin": 0.05, "all methods": {"on_each_member's_sign": {"agree": 3, "disagree": 0}, "on_each_pair's_order": {"agree": 2, "disagree": 1}}, "PBE0-D3(BJ) against ωB97M-V": {"on_each_member's_sign": {"agree": 3, "disagree": 0}, "on_each_pair's_order": {"agree": 2, "disagree": 0, "too_close_to_tell": 1}, "mean_difference": -0.0233, "mean_absolute_difference_as_percent_of_the_mean_size": 1.4, "mean_absolute_difference_in_changes_between_members_as_percent_of_their_mean_size": 78.9}, "r²SCAN-D4 against ωB97M-V": {"on_each_member's_sign": {"agree": 3, "disagree": 0}, "on_each_pair's_order": {"agree": 3, "disagree": 0}, "mean_difference": 0.0267, "mean_absolute_difference_as_percent_of_the_mean_size": 1.5, "mean_absolute_difference_in_changes_between_members_as_percent_of_their_mean_size": 68.4}, "B2GP-PLYP-D3(BJ) against ωB97M-V": {"on_each_member's_sign": {"agree": 3, "disagree": 0}, "on_each_pair's_order": {"agree": 3, "disagree": 0}, "mean_difference": -0.01, "mean_absolute_difference_as_percent_of_the_mean_size": 0.4, "mean_absolute_difference_in_changes_between_members_as_percent_of_their_mean_size": 26.3}, "CCSD(T) against ωB97M-V": {"on_each_member's_sign": {"agree": 2, "disagree": 0}, "on_each_pair's_order": {"agree": 0, "disagree": 1}, "mean_difference": -0.08, "mean_absolute_difference_as_percent_of_the_mean_size": 2.8, "mean_absolute_difference_in_changes_between_members_as_percent_of_their_mean_size": 183.3}}}, {"quantity": "the threshold at 0 K of dissociative ionisation, in eV", "methods_and_checks": ["A threshold is the least energy that an electron has to bring for the parts at rest, with no barrier or resonance calculated, and a negative one means that the step gives out energy. Single points in PySCF, in a triple-zeta basis with diffuse functions (quadruple zeta for CCSD(T)), on ωB97X-D3(BJ) structures, with a shared spin–orbit shift and, unless the value is vertical, zero-point energy. A member may never have been made. Each ion has the lowest form that any start reached. Other isomers weren't searched for, and may lie lower. The check that follows covers only the members that are marked as within it. On 16 measured thresholds of dissociative ionisation (of halomethanes, three hydrides and three carbonyls), ωB97M-V is off by a mean of 0.25 eV (2.1%), which passes the limit of 3% that was set beforehand, as do its trends."], "members": [{"member": "e⁻ + Hf(OH) → Hf⁺ + OH + 2 e⁻", "note": "In ωB97M-V, Hf⁺ is a mixture of spins (⟨S²⟩ is 0.91, against 0.75 for a pure doublet), and no energy is corrected for that. One determinant may give only part of the spin–orbit lowering of the free Hf⁺, so thresholds that produce it may be too high.", "ωB97M-V": 12.1, "PBE0-D3(BJ)": 12.13, "r²SCAN-D4": 12.17, "B2GP-PLYP-D3(BJ)": 12.17, "CCSD(T)": 12.17}, {"member": "e⁻ + HfCp(OH) → HfCp⁺ + OH + 2 e⁻", "note": "The methods disagree on the spin of HfCp⁺: the triplet is lower in PBE0-D3(BJ) and r²SCAN-D4, by up to 0.08 eV. The relaxed HfCp⁺ is taken as the singlet in every method. In ωB97M-V, HfCp(OH) is a mixture of spins (⟨S²⟩ is 0.31, against 0.00 for a pure singlet), and no energy is corrected for that. Its own record has more doubts.", "ωB97M-V": 11.72, "PBE0-D3(BJ)": 11.52, "r²SCAN-D4": 11.61, "B2GP-PLYP-D3(BJ)": 11.72, "CCSD(T)": 11.81}, {"member": "e⁻ + HfCp2(OH) → HfCp2⁺ + OH + 2 e⁻", "ωB97M-V": 10.79, "PBE0-D3(BJ)": 10.64, "r²SCAN-D4": 10.82, "B2GP-PLYP-D3(BJ)": 10.85}], "agreement": {"margin": 0.05, "all methods": {"on_each_member's_sign": {"agree": 3, "disagree": 0}, "on_each_pair's_order": {"agree": 3, "disagree": 0}}, "PBE0-D3(BJ) against ωB97M-V": {"on_each_member's_sign": {"agree": 3, "disagree": 0}, "on_each_pair's_order": {"agree": 3, "disagree": 0}, "mean_difference": -0.107, "mean_absolute_difference_as_percent_of_the_mean_size": 1.1, "mean_absolute_difference_in_changes_between_members_as_percent_of_their_mean_size": 17.6}, "r²SCAN-D4 against ωB97M-V": {"on_each_member's_sign": {"agree": 3, "disagree": 0}, "on_each_pair's_order": {"agree": 3, "disagree": 0}, "mean_difference": -0.00333, "mean_absolute_difference_as_percent_of_the_mean_size": 0.6, "mean_absolute_difference_in_changes_between_members_as_percent_of_their_mean_size": 13.7}, "B2GP-PLYP-D3(BJ) against ωB97M-V": {"on_each_member's_sign": {"agree": 3, "disagree": 0}, "on_each_pair's_order": {"agree": 3, "disagree": 0}, "mean_difference": 0.0433, "mean_absolute_difference_as_percent_of_the_mean_size": 0.4, "mean_absolute_difference_in_changes_between_members_as_percent_of_their_mean_size": 5.3}, "CCSD(T) against ωB97M-V": {"on_each_member's_sign": {"agree": 2, "disagree": 0}, "on_each_pair's_order": {"agree": 1, "disagree": 0}, "mean_difference": 0.08, "mean_absolute_difference_as_percent_of_the_mean_size": 0.7, "mean_absolute_difference_in_changes_between_members_as_percent_of_their_mean_size": 5.3}}}, {"quantity": "the threshold at 0 K of dissociative attachment, with the electron on what remains, in eV", "methods_and_checks": ["A threshold is the least energy that an electron has to bring for the parts at rest, with no barrier or resonance calculated, and a negative one means that the step gives out energy. Single points in PySCF, in a triple-zeta basis with diffuse functions (quadruple zeta for CCSD(T)), on ωB97X-D3(BJ) structures, with a shared spin–orbit shift and, unless the value is vertical, zero-point energy. A member may never have been made. Each ion has the lowest form that any start reached. Other isomers weren't searched for, and may lie lower. Thresholds of attachment aren't checked against measurements."], "members": [{"member": "e⁻ + HfCp(OH) → HfCp⁻ + OH", "note": "In ωB97M-V, HfCp(OH) is a mixture of spins (⟨S²⟩ is 0.31, against 0.00 for a pure singlet), and no energy is corrected for that. In the reference determinant of CCSD(T), HfCp⁻ is a mixture of spins (⟨S²⟩ is 2.22, against 2.00 for a pure triplet), which makes CCSD(T) and B2GP-PLYP-D3(BJ) less sure.", "ωB97M-V": 5.52, "PBE0-D3(BJ)": 5.12, "r²SCAN-D4": 5.17, "B2GP-PLYP-D3(BJ)": 5.49, "CCSD(T)": 5.25}, {"member": "e⁻ + HfCp2(OH) → HfCp2⁻ + OH", "ωB97M-V": 5.47, "PBE0-D3(BJ)": 5.04, "r²SCAN-D4": 5.06, "B2GP-PLYP-D3(BJ)": 5.37}], "agreement": {"margin": 0.05, "all methods": {"on_each_member's_sign": {"agree": 2, "disagree": 0}, "on_each_pair's_order": {"agree": 0, "disagree": 0, "too_close_to_tell": 1}}, "PBE0-D3(BJ) against ωB97M-V": {"on_each_member's_sign": {"agree": 2, "disagree": 0}, "on_each_pair's_order": {"agree": 0, "disagree": 0, "too_close_to_tell": 1}, "mean_difference": -0.415, "mean_absolute_difference_as_percent_of_the_mean_size": 7.6, "mean_absolute_difference_in_changes_between_members_as_percent_of_their_mean_size": null}, "r²SCAN-D4 against ωB97M-V": {"on_each_member's_sign": {"agree": 2, "disagree": 0}, "on_each_pair's_order": {"agree": 0, "disagree": 0, "too_close_to_tell": 1}, "mean_difference": -0.38, "mean_absolute_difference_as_percent_of_the_mean_size": 6.9, "mean_absolute_difference_in_changes_between_members_as_percent_of_their_mean_size": null}, "B2GP-PLYP-D3(BJ) against ωB97M-V": {"on_each_member's_sign": {"agree": 2, "disagree": 0}, "on_each_pair's_order": {"agree": 0, "disagree": 0, "too_close_to_tell": 1}, "mean_difference": -0.065, "mean_absolute_difference_as_percent_of_the_mean_size": 1.2, "mean_absolute_difference_in_changes_between_members_as_percent_of_their_mean_size": null}}}]}